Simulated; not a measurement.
{"property": "formation energy and charge levels of a defect in a 2D semiconductor or insulator", "host": "monolayer PtSe₂ (1T)", "formula": "PtSe2", "defect": "Mo on a site of Se", "symbol": "Mo_Se", "series": ["Atoms on a site of Se, in monolayer PtSe₂, with what is put in changing", "Monolayers with Mo on the site of an anion, with the host changing"], "method": "Plane-wave PAW DFT in our DFT code, on a free-standing monolayer that repeats only in its plane, with no symmetry and no vibrations. r²SCAN+rVV10 made 98 rough relaxations in a cell of 36 sites at one k-point, from different sites, remade bonds, random moves and net spins, and from the lowest neutral shapes among 120 relaxations in a learned potential. The search had no starts from the learned potential PET-MAD. In 3,051 other cases its starts gave a neutral form over 0.1 eV (4% of a typical gap) below the other first starts' in 1.0%, and such a form of another defect in 2.4%. That test covered only neutral states. r²SCAN+rVV10 relaxed the lowest few at each charge in the main cell of 75 sites at Γ, and HSE06, which has no dispersion here, relaxed the lowest few of those, and each charge's shape at the next. r²SCAN+rVV10 also tried HSE06's lowest. rev-vdW-DF2 relaxed only r²SCAN+rVV10's lowest, or failing that HSE06's. Each of these three functionals has its own lattice, which is held. Forces were brought under 0.025 eV/Å. The charges from −2 to +2 were tried. The screened hybrid is a single point on HSE06's structure. It is r²SCAN with a share of exact exchange that follows the sheet's calculated screening, from 6% at short range to 100% at long range. Spin–orbit coupling is only in the values that name it, which are single points with any moment along the normal. Each listed charge's lowest state in the main cell was tested by our DFT code's search for lower electronic states. A charged cell is corrected to a lone defect by our own form of the dielectric-slab correction (after Komsa and others, Phys. Rev. X 4, 031044), with r²SCAN+rVV10's static polarisabilities and the far atoms' potentials.", "lab_check_and_known_error": "This kind missed its lab check for levels, sites and ionisation energies, and passed it for the type of doping. The levels were measured by tunnelling in Mo and W dichalcogenides on substrates, while these sheets are free, and are themselves uncertain by 0.1 to 0.35 eV. With spin–orbit shifts added, HSE06's one-electron levels missed 21 measured depths by 0.30 eV on average (14% of the gap, against a mark of 10%), mostly by being shallower, and ordered 87% of clearly different pairs rightly. Its charge transition levels missed 12 by 0.29 eV (15%), the screened hybrid's by 0.27 (14%), and both ordered only 55% rightly. HSE06 had the measured type of doping in 24 of 26 cases, and the site, shape or spin in 10 of 14, some of them measured on thicker crystals, and two hosts' ionisation energies missed by 3% on average. Before doubtful measurements were set aside those were 25 of 29, 10 of 15 and, for three hosts, 6%. No formation energy was checked against a measurement. In r²SCAN+rVV10, and mostly in Mo and W dichalcogenides, a cell about twice as large moved formation energies and levels by 0.02 eV on average (under 1% of the mean energy or gap), though a shallow carrier's can move by 0.2. In that functional VASP repeated 49 formation energies to 0.02 eV on average (0.7% of their mean size), and 99 levels to under 0.01 eV (0.3% of the gap). In 59 cases from across this kind, a search with three times the starts found an HSE06 state that was over 0.1 eV lower (4% of a typical gap) at 10 of 195 charges, by up to 0.85 eV, though at none in a Mo or W dichalcogenide.", "definitions": "A defect counts as named while its guests stay near their sites and no other atom leaves its own by most of a bond. Other defects of the same atoms, such as swaps, weren't searched in full. Charge transition levels are thermodynamic, between the lowest shapes and spins found at each charge, and include the weakly screened energy of charging a sheet in vacuum. Of the band gaps, only the screened hybrid's and G₀W₀'s have that energy too, so a level just beyond another method's edge (a negative depth) can be inside a free sheet's gap. The screened hybrid's depths can be a few tenths of an eV too large, as its gap is mostly wider than G₀W₀'s and lacks spin–orbit coupling. A substrate or a dielectric would narrow the gap, and make donors and acceptors shallower. A carrier spreads over the cell if its mean weight on the outer half of the atoms is over 60% of that on all. A charge that is only such a carrier isn't counted, and a method that doesn't hold a charge has no value for its levels. A defect that is positive at mid-gap acts as a donor, and one that is negative as an acceptor, while a neutral one may still be a deep trap. There two charges are given where a level lies within 0.1 eV, and a neutral defect's spread carrier counts as given up. The screening length is 2π times the in-plane polarisability. One-electron levels are Kohn–Sham eigenvalues above that method's valence band, aligned by the far atoms with no charge correction. They're among the ten bands on either side of the last filled one, less those that spread over the cell. Without spin or spin–orbit coupling each holds two electrons. HSE06's solid reservoirs have r²SCAN+rVV10's cells, which are scaled to its own minimum unless they hold layers, chains or molecules. In a limit that is rich in one of the host's elements, the monolayer sets the other's, and no further compound is considered. A method in which the monolayer is unstable against its elements has no such limits. Heights count from the bent sheet, and nearest atoms are in Å from the defect's middle, with z along the normal. Moments are Hirshfeld's. A small v is a vacancy.", "notes": ["HSE06 suits metals poorly, so its formation energies that rest on metallic Pt are less sure, though the levels don't rest on that. In HSE06, r²SCAN+rVV10 and rev-vdW-DF2 that metal has a cohesion of about 4.9, 6.1 and 5.9 eV an atom.", "In r²SCAN+rVV10 the level to the charge +2 lies well inside the valence band, and isn't listed.", "At the charge -2, HSE06 didn't hold a further electron at the defect, though a run held it with the same atoms as another defect."], "host_values": {"lattice_constants_Å": {"HSE06": [3.692], "r²SCAN+rVV10": [3.684], "rev-vdW-DF2": [3.719]}, "bonds_in_HSE06_Å": {"Pt–Se": [2.5]}, "band_gap_eV": {"HSE06": 1.98, "screened hybrid": 2.47, "r²SCAN+rVV10": 1.57, "rev-vdW-DF2": 1.3, "r²SCAN+rVV10 with spin–orbit coupling": 1.4, "G₀W₀ from r²SCAN, on HSE06's structure": 2.35}, "valence_band_from_the_vacuum_eV": {"HSE06": -6.13, "screened hybrid": -6.44, "r²SCAN+rVV10": -5.95, "rev-vdW-DF2": -5.86, "r²SCAN+rVV10 with spin–orbit coupling": -5.75}, "static_screening_length_in_r²SCAN+rVV10_Å": 45.9, "formation_energy_eV_per_formula_unit": {"HSE06": -1.55, "r²SCAN+rVV10": -1.06, "rev-vdW-DF2": -0.88}}, "formation_energy_when_neutral_eV": {"caution": "Some of these results are doubtful; see the notes after them.", "from bcc Mo and solid Se (P3_121)": {"HSE06": 3.66, "r²SCAN+rVV10": 3.78, "rev-vdW-DF2": 3.94}, "on the two limits": "They are lower bounds, since a guest's own compounds with the host's elements may form first, which can raise them by several eV.", "Pt-rich, with Mo from bcc Mo": {"HSE06": 2.89, "r²SCAN+rVV10": 3.25, "rev-vdW-DF2": 3.5}, "Se-rich, with Mo from bcc Mo": {"HSE06": 3.66, "r²SCAN+rVV10": 3.78, "rev-vdW-DF2": 3.94}, "notes_on_the_results": {"caution": ["The defect overlaps its images, so this value depends on the cell's size. In r²SCAN+rVV10 it moves by +0.23 eV from Γ to the zone's boundary."]}}, "charge_with_the_Fermi_level_at_mid_gap": {"HSE06": "0 or -1", "screened hybrid": "0", "r²SCAN+rVV10": "0", "rev-vdW-DF2": "0"}, "charges_stable_within_the_gap": {"HSE06": [0, -1], "screened hybrid": [1, 0, -1]}, "charge_transition_levels": [{"transition": "(+1/0)", "from_the_vacuum_eV": {"HSE06": -6.17, "screened hybrid": -6.07, "r²SCAN+rVV10": -5.97, "rev-vdW-DF2": -5.76, "r²SCAN+rVV10 with spin–orbit coupling": -5.95}, "above_the_valence_band_eV": {"HSE06": -0.04, "screened hybrid": 0.37, "r²SCAN+rVV10": -0.02, "rev-vdW-DF2": 0.1, "r²SCAN+rVV10 with spin–orbit coupling": -0.2}, "below_the_conduction_band_eV": {"HSE06": 2.02, "screened hybrid": 2.1, "r²SCAN+rVV10": 1.59, "rev-vdW-DF2": 1.21, "r²SCAN+rVV10 with spin–orbit coupling": 1.59}}, {"transition": "(0/-1)", "from_the_vacuum_eV": {"HSE06": -5.11, "screened hybrid": -5.07, "r²SCAN+rVV10": -4.98, "rev-vdW-DF2": -4.8, "r²SCAN+rVV10 with spin–orbit coupling": -4.95}, "above_the_valence_band_eV": {"HSE06": 1.02, "screened hybrid": 1.37, "r²SCAN+rVV10": 0.97, "rev-vdW-DF2": 1.06, "r²SCAN+rVV10 with spin–orbit coupling": 0.8}, "below_the_conduction_band_eV": {"HSE06": 0.96, "screened hybrid": 1.1, "r²SCAN+rVV10": 0.6, "rev-vdW-DF2": 0.25, "r²SCAN+rVV10 with spin–orbit coupling": 0.6}}], "agreement_of_the_methods": "HSE06, r²SCAN+rVV10 and rev-vdW-DF2 agree on the sign of the formation energy from the elements, and span 0.28 eV, or 7% of the largest. HSE06, screened hybrid, r²SCAN+rVV10 and rev-vdW-DF2 agree on its charge at mid-gap, though a level lies close to there. From the vacuum, the 4 functionals' (+1/0) levels span 0.41 eV, or 21% of HSE06's gap. From the vacuum, the 4 functionals' (0/-1) levels span 0.31 eV, or 16% of HSE06's gap.", "states": [{"charge": 1, "method": "HSE06", "net_spin_μB": 1, "structure": "One Mo lies 0.28 Å inwards from a site of Se, with 3 Pt at 2.42 Å and 3 Se at 3.17 Å.", "largest_moments_μB": ["Mo 1.00"], "Bader_charges_e": ["Mo +1.16"], "one_electron_levels_in_the_gap_eV": {"HSE06": ["1.05 (×2): up, empty, 72% on Mo, 15% on Pt, 14% on Se", "1.46 (×2): down, empty, 71% on Mo, 15% on Pt, 14% on Se", "1.67: down, empty, 56% on Mo, 25% on Se, 19% on Pt"], "r²SCAN+rVV10 with spin–orbit coupling": ["0.32: empty", "0.35: empty", "0.72 (×2): empty", "1.09: empty", "1.33 (×2): empty"]}, "charge_correction_eV": 0.78, "nearest_atoms": ["Mo 0.00 0.00 0.97", "Pt 0.00 -2.18 -0.08", "Pt -1.88 1.09 -0.09", "Pt 1.88 1.09 -0.09", "Se -1.85 -1.07 -1.36", "Se 1.86 -1.07 -1.37", "Se 0.00 2.15 -1.37", "Se 3.68 0.01 1.27", "Se 1.84 3.18 1.27", "Se -3.67 0.01 1.27", "Se -1.84 3.19 1.27", "Se -1.83 -3.19 1.27", "Se 1.84 -3.19 1.27"], "next_states_found": [{"higher_by_eV": {"HSE06": 0.09}, "net_spin_μB": 1, "structure": "One Pt lies 1.36 Å along the normal and 0.78 Å sideways from a site of Pt, with 3 Se at 2.38 (×2) and 2.40 Å and 1 Mo at 2.52 Å. From it, that site's other neighbours are 2 Se at 3.90 Å. One Mo lies 1.09 Å inwards and 0.75 Å sideways from a site of Se, with 2 Se at 2.49 Å and 3 Pt at 2.52 and 2.67 (×2) Å. Those two sites are 2.49 Å apart. The sheet bends by 0.3 Å across the cell. Its moments are opposed (a broken-symmetry state), so this isn't a true gap between multiplets."}, {"higher_by_eV": {"HSE06": 0.15}, "net_spin_μB": 5, "structure": "One Mo lies 0.35 Å outwards from a site of Se, with 3 Pt at 2.71 Å."}]}, {"charge": 0, "method": "HSE06", "net_spin_μB": 2, "structure": "One Mo lies 0.13 Å inwards from a site of Se, with 3 Pt at 2.49 Å and 3 Se at 3.25 Å.", "largest_moments_μB": ["Mo 2.09", "Se -0.07", "Se -0.07", "Se -0.06"], "Bader_charges_e": ["Mo +1.06"], "one_electron_levels_in_the_gap_eV": {"HSE06": ["0.12: up, filled, 69% on Se, 17% on Pt, 13% on Mo", "1.39: up, empty, 74% on Mo, 14% on Pt, 12% on Se"], "r²SCAN+rVV10 with spin–orbit coupling": ["0.04 (×2): filled", "0.56: empty", "1.35: empty"]}, "nearest_atoms": ["Mo 0.00 0.00 1.12", "Pt 0.00 -2.17 -0.07", "Pt -1.88 1.09 -0.09", "Pt 1.88 1.09 -0.08", "Se 1.84 -1.06 -1.34", "Se -1.84 -1.06 -1.34", "Se 0.00 2.13 -1.34", "Se 3.67 0.01 1.27", "Se -3.67 0.01 1.27", "Se -1.84 3.19 1.27", "Se 1.84 3.19 1.27", "Se 1.84 -3.19 1.27", "Se -1.84 -3.19 1.27"], "next_states_found": [{"higher_by_eV": {"HSE06": 0.24}, "net_spin_μB": 4, "structure": "One Mo lies 0.11 Å outwards and 0.08 Å sideways from a site of Se, with 3 Pt at 2.57 (×2) and 2.67 Å."}]}, {"charge": -1, "method": "HSE06", "net_spin_μB": 3, "structure": "One Mo lies on a site of Se, with 3 Pt at 2.56 Å.", "largest_moments_μB": ["Mo 3.10", "Se -0.08", "Se -0.08", "Se -0.08"], "Bader_charges_e": ["Mo +0.91"], "one_electron_levels_in_the_gap_eV": {"HSE06": ["0.03 (×2): up, filled, 63% on Mo, 24% on Se, 13% on Pt", "0.30: up, filled, 63% on Se, 20% on Mo, 17% on Pt", "0.18: down, filled, 76% on Se, 20% on Pt, 5% on Mo", "0.27 (×2): down, filled, 69% on Se, 19% on Pt, 12% on Mo"], "r²SCAN+rVV10 with spin–orbit coupling": ["0.00: filled", "0.07: filled", "0.11: filled", "0.17: filled", "0.32: filled", "0.40: filled", "0.44: filled"]}, "charge_correction_eV": 0.71, "nearest_atoms": ["Mo 0.00 0.00 1.27", "Pt 0.00 -2.18 -0.07", "Pt 1.89 1.09 -0.07", "Pt -1.89 1.09 -0.07", "Se 1.83 -1.05 -1.31", "Se -1.83 -1.05 -1.31", "Se 0.00 2.11 -1.31", "Se -1.83 -3.19 1.26", "Se -1.85 3.18 1.26", "Se 1.83 -3.19 1.26", "Se 3.68 0.01 1.26", "Se 1.85 3.18 1.26", "Se -3.68 0.01 1.26"]}], "lowest_neutral_shapes_of_the_search": [{"method": "r²SCAN+rVV10, roughly, in the small cell", "above_the_lowest_eV": 0.0, "net_spin_μB": 2, "structure": "One Mo lies 0.13 Å inwards from a site of Se, with 3 Pt at 2.47 (×2) and 2.50 Å and 1 Se at 3.25 Å."}, {"method": "r²SCAN+rVV10, roughly, in the small cell", "above_the_lowest_eV": 0.37, "net_spin_μB": 2, "structure": "One Pt lies 1.33 Å along the normal and 0.75 Å sideways from a site of Pt, with 3 Se at 2.37 (×2) and 2.60 Å and 1 Mo at 2.41 Å. From it, that site's other neighbours are 2 Se at 3.81 Å. One Mo lies 1.10 Å inwards and 0.79 Å sideways from a site of Se, with 3 Pt at 2.41 and 2.65 (×2) Å and 2 Se at 2.47 Å. Those two sites are 2.51 Å apart. The sheet bends by 0.2 Å across the cell."}, {"method": "r²SCAN+rVV10, roughly, in the small cell", "above_the_lowest_eV": 0.42, "net_spin_μB": 0, "structure": "One Pt lies 1.13 Å along the normal and 0.66 Å sideways from a site of Pt, with 1 Mo at 2.35 Å and 3 Se at 2.38 (×2) and 2.59 Å. From it, that site's other neighbours are 2 Se at 3.55 Å. One Mo lies 1.02 Å inwards and 0.62 Å sideways from a site of Se, with 3 Pt at 2.35 and 2.54 (×2) Å and 3 Se at 2.50 (×2) and 3.24 Å. Those two sites are 2.51 Å apart. The sheet bends by 0.1 Å across the cell."}, {"method": "r²SCAN+rVV10, roughly, in the small cell", "above_the_lowest_eV": 1.45, "net_spin_μB": 2, "structure": "One Mo lies 1.27 Å from the sheet's middle plane, in a hollow, with 3 Pt at 2.44, 2.61 and 2.99 Å and 3 Se at 2.54 (×2) and 2.67 Å. A site of Se is empty, and around it Pt–Pt is 3.20, 3.76 and 3.87 Å, against 3.68 Å in the perfect sheet. Of the host's atoms, these have drawn apart: Pt–Se from 2.51 to 3.51 Å. The sheet bends by 0.2 Å across the cell."}], "run_times": ["r²SCAN+rVV10 single point in our DFT code (36 atoms): 16 s on 4 vCPUs (AMD EPYC).", "r²SCAN+rVV10 rough relaxations of the search, up to eight in turn, in our DFT code, 21 runs (36 atoms): 103 to 1,682 s each on 4 vCPUs (AMD EPYC 9755).", "relaxations with a learned potential, and not DFT (36 atoms): 6 s on one shared H100.", "r²SCAN+rVV10 single point in our DFT code, 5 runs (75 atoms): 33 to 253 s each on 16 vCPUs (AMD EPYC, AMD EPYC 9755).", "r²SCAN+rVV10 relaxation in our DFT code, 16 runs (75 atoms): 102 to 378 s each on 16 vCPUs (AMD EPYC 9755, Intel Xeon 6975P-C).", "HSE06 single point in our DFT code (75 atoms): 15 s on one H200.", "HSE06 relaxation in our DFT code, 9 runs (75 atoms): 15 to 44 s each on one H100.", "HSE06 search for a lower electronic state in our DFT code, 4 runs (75 atoms): 25 to 79 s each on one H100.", "r²SCAN+rVV10 search for a lower electronic state in our DFT code, 3 runs (75 atoms): 355 to 896 s each on 16 vCPUs (AMD EPYC 9755).", "screened hybrid single point in our DFT code (75 atoms): 23 s on one H200.", "screened hybrid single point with a search for a lower electronic state in our DFT code, 3 runs (75 atoms): 99 to 144 s each on one H100.", "rev-vdW-DF2 single point in our DFT code (75 atoms): 21 s on 16 vCPUs (AMD EPYC).", "rev-vdW-DF2 relaxation with a search for a lower electronic state in our DFT code, 3 runs (75 atoms): 211 to 422 s each on 16 vCPUs (AMD EPYC 9755).", "r²SCAN+rVV10 spin–orbit single point in our DFT code (75 atoms): 12 s on one H100.", "r²SCAN+rVV10 spin–orbit single point with a search for a lower electronic state in our DFT code, 3 runs (75 atoms): 33 to 69 s each on one H100."]}